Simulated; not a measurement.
{"fragment": "Al(N(CH3)2)(acac)", "formula": "AlC7H13NO2", "abbreviations": {"acac": "acetylacetonate, C5H7O2"}, "face": "IrAl(110)", "about": "Part of a network of reactions for the thermal atomic layer deposition of IrAl on itself. The slab was cut from the crystal at rev-vdW-DF2's lattice (a = 3.006 Å), and is 6.5 Å thick, with its lowest 50% of atoms held and Al and Ir outermost. In rev-vdW-DF2 it had the lowest surface energy, by only 1 to 3%, of 8 endings of 5 low-index faces that aren't polar, each in its smallest cell, at chemical potentials midway between those of the film's equilibria with its two neighbouring solids. In rev-vdW-DF2's tests of this slab with Cl, CO and an adatom, a finer k-mesh than the energies' moved an energy of adsorption by up to 0.04 eV (2.2%), a wider cell (where the site was the same) by 0.02 eV (1.0%), and more held layers by 0.08 eV (4.1%), where the percentages are of those energies' mean size.", "method": "Plane-wave PAW DFT. rev-vdW-DF2 made the structures and vibrations, from starts that learned potentials proposed, and r²SCAN+rVV10, optB88-vdW and RPBE are single points on those structures. optB88-vdW is close kin to rev-vdW-DF2, so their agreement shows little, and RPBE has no dispersion, so it binds large fragments too weakly. A star marks what is adsorbed. Each fragment is alone in its cell on a clean face, where a film that grows is crowded and rough. Energies are electronic, with no zero-point energy unless they say so. The slab is Al56Ir56, with its lowest 56 atoms held, in a cell of 1.79 nm² by 25 Å, with a dipole correction. Its k-mesh is 2×2 shifted for structures and 2×2 shifted for energies, which are extrapolated from a Gaussian smearing of 0.2 eV. Each energy had a search for lower electronic states. rev-vdW-DF2's also tested for a magnet, and the other methods have spin only where it found one. Free molecules and solids were relaxed in rev-vdW-DF2 too, in cells and meshes of their own, and each method has one cutoff for them and the slab. Atoms count as bonded within 1.22 times the sum of their covalent radii plus 0.1 Å, and hollows of different stacking aren't told apart. Wavenumbers are with the slab held still, so by the reduced mass the stretch of a bond to one of its atoms is too low, by up to about half where that atom is much the lighter.", "search": "The learned potential PET-MAD relaxed 112 starts, which were made by docking it at random sites. It then tried 96 changes to the lowest. Another learned potential relaxed 144 more starts. DFT relaxed 4 of the proposed structures.", "known_errors": ["Against 9 binding energies of H, O and small molecules on Ru, Rh and Ir, derived from measurements, the mean absolute error was 0.33 eV (29% of the mean size) in rev-vdW-DF2, 0.49 (43%) in r²SCAN+rVV10, 0.33 (29%) in optB88-vdW and 0.29 (25%) in RPBE. In rev-vdW-DF2, all of them were too strong. RPBE's error is mostly that of NH₃ and two alkanes, which it binds too weakly or not at all. In rev-vdW-DF2, 7 differences between them of over 0.2 eV (0.61 on average) were 25% off, and 100% had the right sign. So rev-vdW-DF2 missed our pass mark (0.2 eV and 25%, with differences under 50% off and 85% right in sign). Trends between faces are barely tested. No measured case had a halogen, a precursor or a large ligand, or was on Mo or a compound.", "In all 26 whole reactions that were checked against tabulated enthalpies (of metal halides, carbonyls and RuO₄), all four methods put the way from the gaseous precursor to the film too far uphill, by a mean 1.6 to 1.9 eV a molecule (47% to 57% of the mean size). Their spread doesn't show this error, and how it's shared among the steps is unknown.", "A random 75 early fragments were searched again, about three times as hard and from another seed. In rev-vdW-DF2 that found a state over 0.1 eV lower (3% of a mean formation energy) in 6 of them, by at most 0.8 eV. The larger ones among them had had about 50 to 65 starts on PET-MAD, where later ones have 112."], "first_starts_that_became_something_else_on_PET-MAD": {"Al(CH3C(O)CC(CH3)O)(N(CH3)2)* + H*": 4}, "formation_energy_eV": {"reaction": "Al(solid) + 7 CH4(g) + 2 H2O(g) + NH3(g) → Al(N(CH3)2)(acac)* + 11 H2(g)", "rev-vdW-DF2": 2.44, "r²SCAN+rVV10": 3.03, "optB88-vdW": 1.94, "RPBE": 5.41, "range": "3.47 eV, 108% of their mean size (1.09 eV without RPBE)", "signs": "agree"}, "in_rev-vdW-DF2": {"bonded": "Al to 1 Al and 1 Ir; N to 1 Al", "bonds_to_the_slab_Å": {"Al1–Ir(s)": [2.41], "Al1–Al(s)": [2.85], "N20–Al(s)": [2.07]}, "own_bonds_Å": {"C2–C6": 1.49, "Al1–O7": 1.84, "C6–O7": 1.3, "C6–C8": 1.41, "C8–C10": 1.41, "C10–C11": 1.49, "Al1–O15": 1.83, "C10–O15": 1.3, "Al1–N20": 1.93, "C16–N20": 1.48, "N20–C21": 1.48}, "bader_charge_e": 0.55, "bader_charges_e": {"Al1": 2.35, "C2": 0.01, "C6": 0.71, "O7": -1.31, "C8": -0.06, "C10": 0.72, "C11": 0.01, "O15": -1.3, "C16": 0.29, "N20": -1.49, "C21": 0.28}, "work_function_eV": {"clean": 5.18, "with_it": 4.2}, "d_band_centre_of_the_bonded_atoms_when_clean_eV": -1.7, "largest_move_of_a_slab_atom_Å": 0.43, "poses_and_their_eV_above_it_on_the_structures_mesh": [["Al to 1 Al and 1 Ir; N to 1 Al", 0.0], ["Al to 1 Al and 2 Ir; C to 1 Ir; O to 1 Al; C to 1 Al; N to 1 Ir", 0.19], ["Al to 2 Al and 1 Ir; C to 1 Ir (×2); O to 1 Al; N to 1 Al", 0.19], ["Al to 2 Al and 1 Ir; C to 1 Ir (×3); O to 1 Al (×2)", 0.31]], "structure_Å": "Al1 0.00 0.00 2.19; C2 1.82 -3.25 3.81; H3 1.98 -3.74 2.83; H4 2.71 -3.39 4.42; H5 0.94 -3.73 4.27; C6 1.52 -1.81 3.55; O7 0.32 -1.55 3.13; C8 2.51 -0.83 3.71; H9 3.50 -1.14 4.03; C10 2.26 0.55 3.59; C11 3.32 1.56 3.89; H12 2.90 2.38 4.48; H13 3.64 2.00 2.92; H14 4.19 1.13 4.39; O15 1.12 1.03 3.21; C16 -1.90 1.92 3.20; H17 -1.25 2.68 2.75; H18 -1.62 1.80 4.26; H19 -2.94 2.30 3.15; N20 -1.79 0.64 2.47; C21 -2.69 -0.36 3.10; H22 -2.59 -1.33 2.59; H23 -2.44 -0.49 4.17; H24 -3.74 -0.03 3.02; Al(s) -2.09 0.83 0.43; Ir(s) 0.39 -0.05 -0.19"}, "run_times": ["a search for a fragment's poses with the learned potential PET-MAD (136 atoms): 1,761 s on 16 vCPUs (Intel Xeon).", "relaxations with a learned potential, and not DFT (136 atoms): 38 s on one shared H100.", "rev-vdW-DF2 relaxation of a slab, 5 runs (112 to 136 atoms): 81 to 919 s each on 16 vCPUs (AMD EPYC, Intel Xeon).", "rev-vdW-DF2 single point on a slab, with a search for lower electronic states, 3 runs (112 to 136 atoms): 57 to 543 s each on 16 vCPUs (AMD EPYC).", "r²SCAN+rVV10 single point on a slab, with a search for lower electronic states, 2 runs (112 to 136 atoms): 178 to 245 s each on 16 vCPUs (AMD EPYC).", "optB88-vdW single point on a slab, with a search for lower electronic states, 2 runs (112 to 136 atoms): 53 to 75 s each on 16 vCPUs (AMD EPYC).", "RPBE single point on a slab, with a search for lower electronic states, 2 runs (112 to 136 atoms): 50 to 54 s each on 16 vCPUs (AMD EPYC, Intel Xeon).", "rev-vdW-DF2 force constants of an adsorbate by finite differences in the DFT code, 4 runs (136 atoms): 836 to 2,151 s each on 16 vCPUs (AMD EPYC, Intel Xeon)."]}